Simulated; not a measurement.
{"formula": "Y2AlCrO6", "space_group": "P2_1/c", "property": "orbital make-up of the electronic states", "method": {"name": "r²SCAN+U (U = 1 eV on Cr), with Löwdin's projections of the states", "program": "our DFT code", "known_error": "In our tests on eleven compounds of Cr to Ni, VASP's U, which acts on other orbitals than our DFT code's, gave the d states 1 to 9 points more of the valence edge, in one made the lowest empty state another band's, and moved the d states' centre up by up to 0.4 eV and the anion's p down by up to 0.6 in the five where those were compared, while another choice of orbitals often changes a share by 10 to 60% of itself."}, "notes": ["Our DFT code projects the states on free atoms' orbitals, made orthogonal by Löwdin's method, and our own script averages over energy, so counts and shares are approximate.", "A shell's centre is the mean energy of the middle 80% of its filled states, over all its element's atoms, and its marks are the means around their 10% and 90% points. Its count includes its share of the bonds, so a formally empty shell has one too.", "What a shell has below the lowest energy that is counted, as in the 2s bands of N, O and F, is left out, so its count can be short.", "Energies are from the valence-band top, and states are counted down to −12 eV. A shell may have gaps between its marks, so its centre is a mean and needn't be a level. Weight in a distant band can pull a mark far out, and the centre too.", "The U lowers the filled states of the shell that it acts on and raises the empty ones, so these figures depend on its size.", "The shares of the highest filled and the lowest empty state are means over any states that are degenerate with them. Those within 0.3 eV can differ, since a flatter band nearby can outweigh that state.", "The rest of the states lies in shells that aren't named, such as most elements' outer s, or in no orbital, as between the atoms. Most metals' empty p shells aren't projected on, so their neighbours' counts and shares take in part of that weight.", "The d shell of Y is wide enough to take in part of the neighbours' states, so its weight in the filled states can be too high.", "The remaining notes are on the crystal's structure and ground state.", "In our tests on oxides, the gap in r²SCAN with a U missed measured ones by 0.5 eV on average, and was about as often too wide as too narrow.", "r²SCAN+U can choose the wrong magnetic order, or give one to a crystal that really has none."], "caution": "The crystal's structure or ground state is in some doubt; see the notes after the results.", "values": {"filled_shells": {"Y 4d": {"electrons_per_atom": 1.2, "centre_eV": -3.67, "lower_mark_eV": -5.6, "upper_mark_eV": -1.8}, "Al 3p": {"electrons_per_atom": 0.6, "centre_eV": -4.73, "lower_mark_eV": -5.6, "upper_mark_eV": -2.7}, "Cr 3d": {"electrons_per_atom": 4.1, "centre_eV": -2.23, "lower_mark_eV": -5.1, "upper_mark_eV": -0.2}, "O 2p": {"electrons_per_atom": 5.0, "centre_eV": -3.17, "lower_mark_eV": -5.4, "upper_mark_eV": -1.5}}, "shares_within_0.3_eV_of_the_valence_band_top_percent": {"Cr 3d": 56, "O 2p": 38, "Y 4d": 2, "the rest": 3}, "shares_within_0.3_eV_of_the_conduction_band_bottom_percent": {"Cr 3d": 67, "O 2p": 18, "Y 4d": 5, "Al 3p": 1, "the rest": 10}, "shares_of_the_highest_filled_state_percent": {"Cr 3d": 52, "O 2p": 43, "Y 4d": 2, "the rest": 2}, "shares_of_the_lowest_empty_state_percent": {"Cr 3d": 68, "O 2p": 14, "Y 4d": 5, "Al 3p": 1, "the rest": 12}}, "structure": {"cell": {"a": 5.217, "b": 5.436, "c": 9.102, "beta": 124.91}, "sites": [["Y", "4e", 0.265, 0.0611, 0.75], ["Al", "2a", 0, 0, 0], ["Cr", "2d", 0.5, 0, 0.5], ["O", "4e", 0.1481, 0.0293, 0.2442], ["O", "4e", 0.2447, 0.7068, 0.051], ["O", "4e", 0.3443, 0.1963, 0.049]], "relaxed_in": "r²SCAN+U (U = 1 eV on Cr)", "starting_structure": "a calculated one from the Open Quantum Materials Database"}, "ground_state": {"method": "r²SCAN+U", "program": "our DFT code", "energy_above_hull_meV_per_atom": 3, "magnetic_order": "antiferromagnetic", "kind_of_order_is_decided_in_this_method": false}, "notes_on_the_results": {"notes": ["The remaining notes are on the crystal's structure and ground state.", "The magnetic order is undecided, since the lowest states are too close to rank with confidence.", "The gap depends on the order: in r²SCAN+U and on the same k-points, another state, with a net moment of 3.0 μB per formula unit, has a gap that is 0.23 eV narrower."]}, "run_times": {"this_property": ["Our DFT code, r²SCAN+U single point with density of states (40 atoms, 45 k-points, 539-point k-mesh for the density of states, spin-polarised): 3.1 min on 16 vCPUs (AMD EPYC)."]}}